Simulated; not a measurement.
{"formula": "GdInI6", "space_group": "C2", "property": "effective masses", "method": {"name": "r²SCAN+rVV10 without spin–orbit coupling or phonons, as the bare bands' conductivity masses, averaged over each edge's carriers at 300 K", "program": "The DFT code and BoltzTraP2 26.3.1", "known_error": "We have no test on magnets, whose masses depend strongly on the functional."}, "notes": ["The layers lie in the ab plane.", "A carrier's mass is the harmonic mean over directions.", "The distance to the next band is the least at one k-point, among the states within 0.1 eV of the edge.", "A density-of-states mass is that of one band with both spins which would hold as many carriers.", "Spin–orbit coupling on its heavy atoms can change the masses markedly.", "The moments are held in their order, which a real crystal may have lost at 300 K. Another order, even of nearly the same energy, can halve or double a heavy mass.", "Coordinates of k are in the reciprocal axes of the conventional cell.", "The remaining notes are on the crystal's structure and ground state.", "The gap of a halide in r²SCAN+rVV10 is typically 25 to 35% too narrow, by our tests.", "With spin–orbit coupling a gap in r²SCAN+rVV10 is usually too narrow, so it needn't be nearer the real one than the gap without.", "r²SCAN+rVV10 can choose the wrong magnetic order, or give one to a crystal that really has none."], "caution": "The crystal's structure or ground state is in some doubt; see the notes after the results.", "structure": {"cell": {"a": 7.409, "b": 12.842, "c": 7.354, "beta": 109.27}, "sites": [["Gd", "2a", 0, 0, 0], ["In", "2a", 0, 0.6673, 0], ["I", "4c", 0.2396, 0.8282, 0.2528], ["I", "4c", 0.2396, 0.6671, 0.7536], ["I", "4c", 0.2433, 0.5077, 0.2501]], "relaxed_in": "r²SCAN+rVV10", "starting_structure": "a calculated one from the Open Quantum Materials Database"}, "values": {"electron_mass_mₑ": 1.5, "electron_masses_by_direction_mₑ": {"at 4° from the normal to the bc plane": 1.0, "along b": 1.7, "at 4° from c": 2.5}, "electron_mass_within_layers_mₑ": 1.3, "electron_density_of_states_mass_mₑ": 1.5, "effective_density_of_conduction_states_at_300_K_per_cm3": 4.8e+19, "conduction_bottom_at": "near k = (0.33, 1, −0.42)", "distance_to_the_next_conduction_band_of_its_spin_eV": 0.57, "distance_to_the_conduction_bottom_of_the_other_spin_eV": 0.07, "hole_mass_mₑ": 1.4, "hole_masses_by_direction_mₑ": {"at 6° from [101]": 0.69, "at 6° from [10−1]": 2.4, "along b": 4.3}, "hole_mass_within_layers_mₑ": 2.2, "hole_density_of_states_mass_mₑ": 1.3, "effective_density_of_valence_states_at_300_K_per_cm3": 3.9e+19, "valence_top_at": "zone-boundary point k = (0, 1, 0)", "distance_to_the_next_valence_band_of_its_spin_eV": 0.03, "distance_to_the_valence_top_of_the_other_spin_eV": 0.05}, "ground_state": {"method": "r²SCAN+rVV10", "program": "dft", "energy_above_hull_meV_per_atom": 16, "magnetic_order": "ferromagnetic", "kind_of_order_is_decided_in_this_method": false}, "notes_on_the_results": {"notes": ["The remaining notes are on the crystal's structure and ground state.", "The magnetic order is undecided, since the lowest states are too close to rank with confidence. The spins lie 7.4 Å or more apart and hardly couple, so they would be paramagnetic at all but the lowest temperatures.", "The gap depends on the order: in r²SCAN+rVV10 and on the same k-points, another state, with opposed spins and no net moment, has a gap that is 0.06 eV wider."]}, "run_times": {"this_property": ["r²SCAN+rVV10 single point with band energies, 6 runs (8 atoms, 180 k-points, spin-polarised): from 30 s (bands at 1 k-point) to 2.1 min (bands at 249 k-points) on 16 vCPUs (Intel Xeon), summing to 7.5 min.", "BoltzTraP2, band interpolation and Boltzmann transport (8 atoms, 12 bands, 545 irreducible k-points): 9 s on 4 vCPUs (AMD EPYC).", "Together these used 2.0 vCPU-hours."]}}